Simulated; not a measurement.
{"formula": "AuSb", "space_group": "P6_3/mmc", "property": "Mössbauer parameters", "of": {"nucleus": "121Sb"}, "method": {"name": "r²SCAN", "program": "dft", "known_error": "In our tests its isomer shifts missed 16 measured ones by 0.5 mm/s on average, and its quadrupole couplings missed 83 measured ones of various elements, three of them Sb's, by 10% in the median."}, "notes": ["The parameters are for atoms at rest. Velocities are for the γ ray of 37.13 keV. The coupling is eQVzz, for the ground level's tabulated quadrupole moment Q of −543 mb (Stone, IAEA, INDC(NDS)-0833, 2021).", "The isomer shift is against InSb, from the density at the nucleus by a straight line that is fitted to the measured shifts of 16 sites. In our tests that line put InSb itself at +0.47 mm/s, and not at zero. How well it ranks similar crystals hasn't been tested.", "Spin–orbit coupling is left out, which can move the gradients at and beside Au and Sb. In our tests it moved some heavy elements' by next to nothing, and Bi's in Bi₂Se₃ by over half."], "caution": "The crystal's structure or ground state is in some doubt; see the notes after the results.", "structure": {"cell": {"a": 4.423, "c": 5.598}, "sites": [["Au", "2a", 0, 0, 0], ["Sb", "2c", "1/3", "2/3", 0.25]], "relaxed_in": "r²SCAN", "starting_structure": "a calculated one from the Alexandria database"}, "values": {"sites": {"Sb": {"isomer_shift_mm_per_s": -3.17, "quadrupole_coupling_mm_per_s": 0.45, "Vzz_1e21_V_per_m2": -1.04, "asymmetry": 0, "Vzz_axis": "along c"}}}, "ground_state": {"method": "r²SCAN", "program": "dft", "energy_above_hull_meV_per_atom": 60, "magnetic_order": "none"}, "notes_on_the_results": {"notes": ["By Löwdin's projections, Sb's valence shell holds 1.89 s and 3.40 p electrons, of which the p orbital along the axis of Vzz holds 1.12 electrons, and the two across it 1.14 each on average. These counts move charge from anions to cations, so they compare only between sites with like neighbours, and to about 0.03 electron. In our tests an imbalance of under 0.2 electron followed the gradient poorly. In a few test crystals an s electron was worth about −19 mm/s of shift, and a p electron +1.", "The remaining notes are on the crystal's structure and ground state.", "Another structure of this formula, one from Alexandria in space group Fm-3m, lies 33 meV per atom below the crystal."]}, "run_times": {"this_property": ["r²SCAN single point with electric field gradients (4 atoms, 12,500 k-points): 11 s on 16 vCPUs (AMD EPYC).", "r²SCAN single point with electric field gradients (4 atoms, 5,415 k-points): 24 s on 4 vCPUs (Intel Xeon).", "r²SCAN single point (4 atoms, 2,700 k-points): 32 s on 4 vCPUs (Intel Xeon).", "Together these used 6.7 vCPU-minutes."]}}